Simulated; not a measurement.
{"formula": "K3YF6", "space_group": "P2_1/c", "property": "a first look at the phonon spectrum and its stability", "method": {"name": "harmonic phonons in a learned potential, starting from the crystal as relaxed in r²SCAN", "program": "the learned potential PET-OMAD", "settings": {"potential": "PET-OMAD"}, "run_in": "PET-OMAD", "by_quantity": ["highest phonon at Γ without LO–TO splitting: PET-OMAD, harmonic, on a structure that the potential relaxed and DFT didn't"], "in_general": "The potential, and not DFT, relaxes the crystal. Force constants come from moving each atom in a supercell. A potential has no electric fields or spins, so the LO–TO splitting is missing. In PET-MAD, 14 of 217 non-magnetic crystals known at room temperature have imaginary modes, and nine in ten of the stable ones' entropies lie within 8% of measured ones (CRC Handbook; Robie and Hemingway, 1995). The potential gives the forces, and no DFT is run. Our own scripts relax the crystal, and find the force constants and frequencies at the calculated wavevectors. phonopy interpolates, and the scripts sum over its modes.", "caveats": ["Dispersion: every mode's frequency in cm⁻¹ along three lines from Γ, in the reciprocal axes of the conventional cell, up to the wave that doubles the primitive cell. A point with * is interpolated. A mode with * that lies below the lowest calculated one may be the interpolation's own error."]}, "notes": ["Dispersion: every mode's frequency in cm⁻¹ along three lines from Γ, in the reciprocal axes of the conventional cell, up to the wave that doubles the primitive cell. A point with * is interpolated. A mode with * that lies below the lowest calculated one may be the interpolation's own error."], "caution": "Some of these results are doubtful; see the notes after them.", "structure": {"cell": {"a": 6.291, "b": 6.57, "c": 10.805, "beta": 124.17}, "sites": [["K", "2a", 0, 0, 0], ["K", "4e", 0.2224, 0.0556, 0.7426], ["Y", "2d", 0.5, 0, 0.5], ["F", "4e", 0.1706, 0.1786, 0.4496], ["F", "4e", 0.2507, 0.7328, 0.4225], ["F", "4e", 0.3965, 0.0643, 0.2751]], "relaxed_in": "r²SCAN", "starting_structure": "a calculated one from the Materials Project"}, "values": {"has_no_imaginary_phonon_by_a_learned_potential": false, "lowest_optical_phonon_at_Γ_(negative_if_imaginary)_by_a_learned_potential_in_cm⁻¹": 32, "highest_phonon_at_Γ_without_the_LO_shift_by_a_learned_potential_in_cm⁻¹": 452, "lowest_phonon_among_the_waves_that_double_the_cell_(negative_if_imaginary)_by_a_learned_potential_in_cm⁻¹": -19, "most_imaginary_phonon_(negative_or_0_if_there_is_none)_by_a_learned_potential_in_cm⁻¹": -19, "top_of_the_phonon_spectrum_by_a_learned_potential_in_cm⁻¹": 462, "mean_phonon_frequency_by_a_learned_potential_in_cm⁻¹": null, "ratio_of_the_lowest_phonon_gap's_upper_edge_to_its_lower_(1_if_there_is_no_gap)_by_a_learned_potential": null, "zero-point_energy_by_a_learned_potential_in_meV_per_atom": null, "vibrational_entropy_at_298_K_by_a_learned_potential_in_J/(K·mol_of_atoms)": null, "harmonic_heat_capacity_at_298_K_by_a_learned_potential_in_J/(K·mol_of_atoms)": null}, "notes_on_the_results": {"notes": ["Harmonic phonons in the learned potential PET-OMAD, which learned PBEsol, from moving each atom in a supercell at least 12 Å across. The potential itself relaxed the crystal, to 18.40 Å³ per atom, and every value here is for that structure, which DFT didn't relax. The potential has no electric fields, so a polar insulator's LO–TO splitting is missing, and the top of its spectrum may be too low.", "Stability: there are imaginary modes at 1 of the 8 wavevectors that were calculated. The lowest mode is 19i cm⁻¹ at q = (1/2, 0, 0). It has 71% of its kinetic energy on F and 29% on K. F moves furthest. So in this potential the crystal would distort at 0 K. A potential can invent such a mode, and only DFT can settle it. The interpolation between the waves goes down to 37i cm⁻¹, which may be its own error. Here q is in the reciprocal axes of the conventional cell.", "At Γ the optical modes are at 32, 33, 39, 47, 68, 73, 76, 77, 85, 92, 96, 97, 98, 100, 103, 105, 107, 121, 123, 127, 134, 138, 140, 142, 146, 148, 150, 153, 154, 164, 165, 167, 182, 183, 187, 192, 202, 210, 210, 212, 214, 216, 220, 232, 233, 354, 363, 365, 365, 369, 372, 388, 388, 392, 405, 451 and 452 cm⁻¹. The whole spectrum's top is 462 cm⁻¹.", "On the zone's boundary, where a wave doubles the cell, the lowest mode at each point is 19i cm⁻¹ at q = (1/2, 0, 0), 22 cm⁻¹ at q = (1/2, 1/2, 1/2), 28 cm⁻¹ at q = (1/2, 1/2, 0), 28 cm⁻¹ at q = (0, 0, 1/2), 28 cm⁻¹ at q = (0, 1/2, 1/2), 29 cm⁻¹ at q = (1/2, 0, 1/2) and 31 cm⁻¹ at q = (0, 1/2, 0).", "The following don't count as values, since they need every mode to be real. With every imaginary mode, which is 0.5% of all, taken as a real one of the same size, the sums over the zone give a mean frequency of 185 cm⁻¹, a zero-point energy of 34.4 meV per atom, and at 298 K an entropy of 34.7 and a heat capacity of 22.9 J/(K·mol of atoms). The lowest gap in the spectrum runs from 257 to 353 cm⁻¹.", "Along (ζ, 0, 0), ζ = 0: 0 (×3), 32, 33, 39, 47, 68, 73, 76, 77, 85, 92, 96, 97, 98, 100, 102, 105, 107, 121, 123, 127, 134, 138, 140, 142, 146, 148, 150, 153, 154, 164, 165, 167, 182, 183, 187, 192, 202, 210, 210, 212, 214, 216, 220, 232, 233, 354, 363, 365, 365, 369, 372, 388, 388, 392, 405, 451, 452; ζ = 1/4*: 37i, 4i, 15, 33, 42, 49, 51, 62, 65, 69, 76, 78, 83, 89, 91, 101, 102, 104, 113, 114, 115, 124, 126, 130, 134, 141, 147, 149, 152, 153, 155, 160, 162, 166, 167, 184, 185, 187, 198, 199, 205, 207, 207, 208, 224, 230, 231, 247, 356, 359, 365, 368, 371, 372, 374, 399, 418, 422, 452, 457; ζ = 1/2: 19i, 36, 36, 41, 50, 50, 57, 63, 68, 71, 75, 87, 91, 92, 93, 95, 99, 104, 109, 114, 124, 125, 127, 134, 136, 137, 143, 146, 147, 154, 156, 163, 164, 166, 170, 176, 188, 193, 198, 199, 199, 201, 206, 209, 231, 237, 244, 245, 357, 359, 369 (×2), 369, 370, 373, 385, 439, 449, 454, 455.", "Along (0, ζ, 0), ζ = 0: as above; ζ = 1/8*: 15i, 13, 14, 34, 38, 39, 47, 70, 74 (×2), 77, 82, 91, 95, 99, 101, 102, 105, 108, 110, 114, 124, 132, 132, 135, 136, 140, 144, 149, 150, 158, 159, 165, 166, 167, 181, 186, 189, 190, 203, 204, 208, 209, 215, 216, 219, 232, 240, 354, 362, 365, 367, 374, 376, 382, 389, 403, 404, 451, 455; ζ = 1/4*: 24, 26, 27, 35, 39, 45, 50, 68, 69, 75, 79, 81, 88, 92, 102, 104, 105, 106, 107, 115, 115, 120, 127, 131, 135, 136, 141, 143, 151, 152, 161, 162, 165, 169, 170, 176, 185, 190, 199, 199, 206, 206, 210, 213, 218, 219, 231, 246, 353, 361, 365, 370, 376, 378, 383, 395, 404, 417, 451, 459; ζ = 1/2: 31 (×2), 39 (×2), 55 (×2), 64 (×2), 72 (×2), 77 (×2), 85 (×2), 102 (×2), 108 (×2), 113 (×2), 118 (×2), 130 (×2), 140 (×2), 143 (×2), 148 (×2), 157 (×2), 169 (×2), 175 (×2), 187 (×2), 200 (×2), 207 (×2), 209 (×2), 226 (×2), 238 (×2), 356 (×2), 369 (×2), 380 (×2), 384 (×2), 435 (×2), 454 (×2).", "Along (0, 0, ζ), ζ = 0: as above; ζ = 1/8*: 7i, 10 (×2), 32, 37, 42, 44, 65, 72, 76, 82, 86, 88, 95, 99, 100, 102, 104, 105, 111, 121, 122, 129, 133, 136, 141, 143, 146, 147, 149, 155, 155, 164, 165, 168, 183, 183, 187, 193, 203, 209, 210, 213, 214, 217, 220, 231, 234, 354, 363, 366, 368, 369, 374, 380, 390, 393, 414, 451, 453; ζ = 1/4*: 13, 20, 21, 23, 34, 48, 50, 59, 68, 76, 83, 88, 91, 91, 100, 102, 107, 108, 111, 114, 120, 120, 126, 134, 135, 140, 141, 145, 146, 150, 158, 158, 163, 164, 170, 183, 184, 187, 198, 205, 207, 209, 213, 218, 218, 219, 229, 235, 355, 361, 367, 370, 370, 373, 383, 390, 398, 425, 451, 454; ζ = 1/2: 28 (×2), 33 (×2), 39 (×2), 56 (×2), 71 (×2), 80 (×2), 99 (×2), 104 (×2), 108 (×2), 114 (×2), 123 (×2), 131 (×2), 134 (×2), 137 (×2), 151 (×2), 161 (×2), 163 (×2), 177 (×2), 187 (×2), 205 (×2), 211 (×2), 216 (×2), 224 (×2), 228 (×2), 357 (×2), 369 (×2), 372 (×2), 389 (×2), 427 (×2), 451 (×2)."], "on_the_method": {"caveats": ["Stability: there are imaginary modes at 1 of the 8 wavevectors that were calculated.", "F moves furthest. So in this potential the crystal would distort at 0 K. A potential can invent such a mode, and only DFT can settle it. The interpolation between the waves goes down to 37i cm⁻¹, which may be its own error.", "The following don't count as values, since they need every mode to be real. With every imaginary mode, which is 0.5% of all, taken as a real one of the same size, the sums over the zone give a mean frequency of 185 cm⁻¹, a zero-point energy of 34.4 meV per atom, and at 298 K an entropy of 34.7 and a heat capacity of 22.9 J/(K·mol of atoms)."]}}, "run_times": {"this_calculation": ["The learned potential PET-OMAD, relaxation, and finite-displacement phonons in a supercell (160 atoms, 120 displacements): 36 s on 4 vCPUs (Intel Xeon).", "phonopy, phonon spectrum and thermal properties from given force constants (20 atoms): 2 s on 4 vCPUs (Intel Xeon).", "phonopy, phonon dispersion from given force constants (20 atoms): 1 s on 4 vCPUs (Intel Xeon).", "Together these used 2.6 vCPU-minutes."]}}